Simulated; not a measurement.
{"formula": "Ga2ZrBr4Cl2", "space_group": "C2/m", "property": "spin–orbit splittings at the band edges", "method": {"name": "r²SCAN with spin–orbit coupling", "program": "dft", "known_error": "In our tests on 11 semiconductors with no atom heavier than tellurium, r²SCAN's split-off energies were typically 5% under the measured ones (in Carrier and Wei, arXiv:cond-mat/0403409), while its gaps are usually too narrow, and its spin splittings have had only one test against measurement (Sakano et al., arXiv:1205.3005)."}, "notes": ["The bands, and so the gap, were made self-consistent with spin–orbit coupling, with no atom moved.", "The crystal has an inversion, which with time reversal keeps every level twofold, so no band's spins are split.", "Coordinates of k are in the reciprocal axes of the conventional cell.", "The remaining notes are on the crystal's structure and ground state.", "The gap of a halide in r²SCAN+rVV10 is typically 25 to 35% too narrow, by our tests."], "caution": "The crystal's structure or ground state is in some doubt; see the notes after the results.", "values": {"r²SCAN_gap_without_the_coupling_eV": 2.52, "r²SCAN_gap_with_the_coupling_eV": 2.5, "valence_top_at": "near k = (1, 0.17, 0)", "conduction_bottom_at": "Γ", "valence_spin_splitting_meV": 0, "valence_spin_splitting_coefficient_α_eV_Å": 0, "conduction_spin_splitting_meV": 0, "conduction_spin_splitting_coefficient_α_eV_Å": 0}, "structure": {"cell": {"a": 12.081, "b": 7.354, "c": 6.222, "beta": 101.63}, "sites": [["Ga", "4i", 0.2848, 0, 0.7699], ["Zr", "2a", 0, 0, 0], ["Br", "8j", 0.101, 0.2498, 0.8033], ["Cl", "4i", 0.1616, 0, 0.3082]], "relaxed_in": "r²SCAN+rVV10", "starting_structure": "a calculated one from the Alexandria database"}, "ground_state": {"method": "r²SCAN+rVV10", "program": "dft", "energy_above_hull_meV_per_atom": 65, "magnetic_order": "none"}, "notes_on_the_results": {"notes": ["Without the coupling, neither edge is a threefold level that lies clear of the other bands, so no split-off energy is given.", "The remaining notes are on the crystal's structure and ground state.", "The crystal's relaxation moved far from the starting structure."]}, "run_times": {"this_property": ["r²SCAN single point, 2 runs (9 atoms): 6 s (36 k-points) and 14 s (150 k-points) on 4 vCPUs (Intel Xeon).", "r²SCAN single point with band energies, 2 runs (9 atoms, 36 k-points): 8 s (bands at 26 k-points) and 15 s (bands at 84 k-points) on 4 vCPUs (Intel Xeon).", "r²SCAN+SOC single point with band energies (9 atoms, 36 k-points, with a search for the band edges over many further k-points): 6 s on 16 vCPUs (AMD EPYC).", "Together these used 4.5 vCPU-minutes."]}}